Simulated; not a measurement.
{"formula": "Ba3Rh4Zn4", "space_group": "I-43m", "property": "optical response and colour of a metal", "method": {"name": "r²SCAN", "program": "dft", "known_error": "In our tests on 21 metals, its reflectance near 633 nm missed the measured one by 4 percentage points in the median, but by 19 to 28 in copper, TiN and AuAl₂, and in an earlier test by 38 in VN."}, "notes": ["The spectrum is that of independent particles, without local fields or spin–orbit coupling. The free electrons' damping isn't calculated, but taken as 0.1 eV. The transitions between bands are smeared by 0.1 eV, and their lifetimes, which would smooth peaks and dips, are left out.", "A reflectance is a flat surface's at normal incidence, and the colour is that of its mirror reflection in daylight. They and ε are means over polarisations. The film is free-standing and has that mean ε, and the sunlight is AM1.5G. The sphere is far smaller than the wavelength, and a value for a range is a mean over photon energy. The dip is the lowest clear local minimum from 390 to 750 nm, and its place is only rough."], "caution": "Some of these results are doubtful; see the notes after them.", "structure": {"cell": {"a": 7.881}, "sites": [["Ba", "6b", 0, 0.5, 0.5], ["Rh", "8c", 0.1231, 0.1231, 0.1231], ["Zn", "8c", 0.3077, 0.3077, 0.3077]], "relaxed_in": "r²SCAN", "starting_structure": "a calculated one from the Open Quantum Materials Database"}, "values": {"unscreened_plasma_energy_of_free_electrons_eV": null, "lowest_plasmon_eV": null, "interband_onset_eV": null, "reflectance_percent": {"450 nm": 54, "550 nm": 54, "633 nm": 55, "650 nm": 57}, "permittivity_at_633_nm": {"ε1": -3.4, "ε2": 17}, "dip_in_reflectance": {"wavelength_nm": 580, "reflectance_percent": 52}, "interband_ε2": {"0.5 eV": 20, "0.75 eV": 26, "1 eV": 43, "1.25 eV": 50, "1.5 eV": 37, "2 eV": 17, "3 eV": 9.1, "5 eV": 5.2}, "plasmonic_quality_−ε1/ε2_at_633_nm": 0.2, "colour_CIELAB": {"L*": 79, "a*": -2, "b*": -1, "C*": 2}, "sunlight_absorbed_by_an_opaque_piece_percent": 41, "daylight_through_a_10_nm_film_percent": 25, "absorption_of_a_small_sphere_in_water_um2_per_um3": {"400 to 700 nm": 19, "700 to 1350 nm": 3.6}, "mean_interband_ε2_from_800_to_2500_nm": 37}, "ground_state": {"method": "r²SCAN", "program": "dft", "energy_above_hull_meV_per_atom": 0, "magnetic_order": "none"}, "notes_on_the_results": {"notes": ["In this method it is a semimetal, whose few free carriers depend on how the Fermi level is smeared. Their plasma energy comes out about 0.6 eV, which is too rough to count as a value, and the plasmon gets none either.", "Up to 8 eV, the mean ε₂ of the transitions between bands has local peaks of 51 at 1.2 eV and 6.4 at 5.4 eV. It is already over 1 at 0.3 eV, the lowest energy that is looked at, so no onset is given.", "The absorption of a small sphere of it in water has no strong, clear peak between 0.5 and 5 eV, but rises to 66 μm² per μm³ by 5 eV. The sphere's plasmon needs ε₁ near −3.5 and a small ε₂.", "The remaining notes are on the crystal's structure and ground state.", "The ground state's bands, in r²SCAN, touch or overlap only slightly, and that functional can close a real gap."]}, "run_times": {"this_property": ["r²SCAN single point with independent-particle optics (11 atoms, 7×7×7 k-mesh, 179 bands, k·p interpolation between the k-points): 96 s on 4 vCPUs (AMD EPYC)."]}}